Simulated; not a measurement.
{"formula": "Th6AsP2S3", "space_group": "C2/m", "property": "optical response and colour of a metal", "method": {"name": "r²SCAN", "program": "dft", "known_error": "In our tests on 21 metals, its reflectance near 633 nm missed the measured one by 4 percentage points in the median, but by 19 to 28 in copper, TiN and AuAl₂, and in an earlier test by 38 in VN."}, "notes": ["The spectrum is that of independent particles, without local fields or spin–orbit coupling. The free electrons' damping isn't calculated, but taken as 0.1 eV. The transitions between bands are smeared by 0.1 eV, and their lifetimes, which would smooth peaks and dips, are left out.", "A reflectance is a flat surface's at normal incidence, and the colour is that of its mirror reflection in daylight. They and ε are means over polarisations. The film is free-standing and has that mean ε, and the sunlight is AM1.5G. The sphere is far smaller than the wavelength, and a value for a range is a mean over photon energy. The dip is the lowest clear local minimum from 390 to 750 nm, and its place is only rough.", "The lowest plasmon is taken as the first energy at which ε₁ rises through zero with an ε₂ under 2, or under 5 if that zero is sharp. The strongest peak of energy loss can lie far higher. Over 8 eV ε₁ often grazes zero, so the plasmon can be many eV wide, and another zero could have counted. Its energy hasn't been tested against measurement."], "values": {"unscreened_plasma_energy_of_free_electrons_eV": 4.91, "least_unscreened_plasma_energy_over_polarisations_eV": 4.64, "polarisation_of_plasmon_and_onset": "none, as they are those of the mean ε", "lowest_plasmon_eV": 13.52, "interband_onset_eV": null, "reflectance_percent": {"450 nm": 14, "550 nm": 47, "633 nm": 65, "650 nm": 66}, "permittivity_at_633_nm": {"ε1": -5.8, "ε2": 4.7}, "dip_in_reflectance": {"wavelength_nm": 450, "reflectance_percent": 14}, "interband_ε2": {"0.5 eV": 40, "0.75 eV": 47, "1 eV": 24, "1.25 eV": 12, "1.5 eV": 6.7, "2 eV": 4.1, "3 eV": 2.5, "5 eV": 9.4}, "plasmonic_quality_−ε1/ε2_at_633_nm": 1.2, "colour_CIELAB": {"L*": 74, "a*": 7, "b*": 47, "C*": 48}, "sunlight_absorbed_by_an_opaque_piece_percent": 37, "daylight_through_a_10_nm_film_percent": 67, "width_of_hyperbolic_range_eV": 0.0, "absorption_of_a_small_sphere_in_water_um2_per_um3": {"400 to 700 nm": 34, "700 to 1350 nm": 5.7}, "mean_interband_ε2_from_800_to_2500_nm": 25}, "structure": {"cell": {"a": 17.896, "b": 4.129, "c": 8.214, "beta": 102.57}, "sites": [["Th", "4i", 0.1675, 0, 0.5806], ["Th", "4i", 0.1693, 0, 0.0881], ["Th", "4i", 0.4981, 0, 0.7421], ["As", "2a", 0, 0, 0], ["P", "4i", 0.3327, 0, 0.6667], ["S", "2c", 0, 0, 0.5], ["S", "4i", 0.3352, 0, 0.167]], "relaxed_in": "r²SCAN", "starting_structure": "a calculated one from the Alexandria database"}, "ground_state": {"method": "r²SCAN", "program": "dft", "energy_above_hull_meV_per_atom": 6, "magnetic_order": "none"}, "notes_on_the_results": {"notes": ["The free electrons' plasma energy is 4.91 eV (5.1 at 19° from c, 5.0 along b and 4.6 at 31° from a). The mean ε₁ first rises through zero at 2.49 eV, but with an ε₂ of 2.7 that is too damped to count as a plasmon. With such a loss a zero counts only if its width is under a fifth of its energy, and this one's width is 0.57 eV. The lowest zero that is sharp, or has little loss, is the plasmon at 13.52 eV.", "Up to 8 eV, the mean ε₂ of the transitions between bands has local peaks of 11 at 4.6 eV and 9.3 at 7.2 eV. It is already over 1 at 0.3 eV, the lowest energy that is looked at, so no onset is given. A clear window, in which it stays under 1 just above the plasmon, is looked for only where the plasmon lies under 5 eV.", "Between 0.5 and 5 eV, a small sphere of it in water absorbs with its most prominent peak at 2.23 eV, where its cross-section for each volume is 65 μm² per μm³ and ε is −2.6 + 3.4i. The sphere's plasmon needs ε₁ near −3.5 and a small ε₂.", "From 5.55 eV to 5.67 eV, ε₁ is negative for one polarisation and positive for another, and that is the widest of several such stretches. But to count as hyperbolic it has to be larger in size than ε₂ in both, and no such range is 0.05 eV wide. Within that stretch it comes nearest at 5.61 eV, where ε is −0.60 + 8.2i at 38° from a and 0.50 + 8.1i at 51° from c."]}, "run_times": {"this_property": ["r²SCAN single point with independent-particle optics (12 atoms, 240 k-points, 120-point k-mesh for the optics, 214 bands, k·p interpolation between the k-points): 79 s on 16 vCPUs (Intel Xeon)."]}}